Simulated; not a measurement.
{"formula": "Nb4ZnC2P", "space_group": "P-6m2", "property": "relaxed structure and formation energy", "method": {"name": "r²SCAN", "program": "dft", "known_error": "On alloys and other crystals with few anions or none in our tests, it missed measured formation enthalpies by 0.05 eV per atom and volumes by 1.5% on average. Its competing phases and elements may have used any of our builds. Put on one zero, their energies agreed within 0.13 meV per atom in nine of ten, but about one magnetic run in fifty ended in another state."}, "notes": ["A learned potential took the relaxation's first steps, and DFT finished it. No distortion of lower symmetry was looked for, except any that an order of spins or orbitals brings, so the crystal may be unstable against one.", "The hull is built from a list of measured and predicted phases of these elements, in the same method. Most of those were relaxed by a learned potential and then loosely by DFT, which in a few left the potential's cell as it was.", "In our tests the cohesive energies of 22 transition metals missed by 0.4 eV per atom on average, and a compound carries its elements' errors in proportion.", "The states at the Fermi level are averaged over about 0.1 eV.", "A label such as Nb1 counts that element's sites, in the structure's order.", "Our list of phases has no other structure of this formula, so none was compared."], "structure": {"cell": {"a": 3.237, "c": 12.445}, "sites": [["Nb", "2g", 0, 0, 0.3615], ["Nb", "2h", "1/3", "2/3", 0.1729], ["Zn", "1a", 0, 0, 0], ["C", "2i", "2/3", "1/3", 0.2611], ["P", "1d", "1/3", "2/3", 0.5]], "relaxed_in": "r²SCAN", "before_relaxation": {"source": "a calculated one from the Open Quantum Materials Database", "space_group": "P-6m2", "cell": {"a": 3.248, "c": 12.542}, "sites": [["Nb", "2g", 0, 0, 0.3613], ["Nb", "2h", "1/3", "2/3", 0.173], ["Zn", "1a", 0, 0, 0], ["C", "2i", "2/3", "1/3", 0.261], ["P", "1d", "1/3", "2/3", 0.5]]}}, "values": {"formation_energy_eV_per_atom": -0.668, "energy_above_hull_meV_per_atom": 54, "cohesive_energy_eV_per_atom": 6.39, "band_gap_eV": 0.0, "states_at_fermi_level_per_eV_per_atom": 0.29, "unenhanced_sommerfeld_coefficient_mJ_per_K2_per_mol_of_atoms": 0.68, "density_g_per_cm3": 7.23, "volume_Å3_per_atom": 14.12, "magnetic_order": "none", "dimensions_of_bonding": 3, "is_polar": false, "nearest_neighbours_Å": {"Nb–C": 2.17, "Nb–P": 2.54, "Nb–Zn": 2.85}, "neighbours": {"Nb1": "3 C at 2.25 Å, 3 P at 2.54 Å and 10 Nb (3 at 3.00, 6 at 3.24 and 1 at 3.45 Å) [NbC₃P₃ octahedron, angles 79 to 94°]", "Nb2": "3 C at 2.17 Å, 3 Zn at 2.85 Å and 9 Nb (3 at 3.00 and 6 at 3.24 Å)", "Zn": "6 Nb at 2.85 Å and 6 Zn at 3.24 Å [anticuboctahedron]", "C": "6 Nb (3 at 2.17 and 3 at 2.25 Å)", "P": "6 Nb at 2.54 Å"}, "lowest_mixture_of_other_formulas": [{"formula": "Nb6C5", "space_group": "C2/m", "share_of_atoms": 0.337, "formation_energy_eV_per_atom": -0.699, "structure_is_from": "the Materials Project"}, {"formula": "Nb3CP2", "space_group": "P6_3/mmc", "share_of_atoms": 0.331, "formation_energy_eV_per_atom": -0.986, "structure_is_from": "our own calculations"}, {"formula": "Nb3Zn3C", "space_group": "Fd-3m", "share_of_atoms": 0.292, "formation_energy_eV_per_atom": -0.413, "structure_is_from": "Alexandria"}, {"formula": "Nb7P4", "space_group": "C2/m", "share_of_atoms": 0.04, "formation_energy_eV_per_atom": -0.972, "structure_is_from": "the Materials Project"}], "energy_above_that_mixture_meV_per_atom": 54}, "notes_on_the_results": {"notes": ["Through its 3 C and 3 P, Nb1 shares a face with 1 Nb, edges with 9 Nb, and corners with 9 Nb (Nb–C/P–Nb 137 to 177°). Through its 3 C, Nb2 shares edges with 3 Nb, and corners with 9 Nb (Nb–C–Nb 97 to 177°). That count leaves out Zn.", "The formation energy is relative to bcc Nb, hcp Zn, graphite and black P (measured enthalpies usually start from red P or else from white P, which lies higher).", "No lower state came from starting with parallel spins."]}, "run_times": {"relaxation_and_ground_state": ["The learned potential PET-MAD, first guess at the structure, which DFT may not use (8 atoms): 16 s on 4 vCPUs (AMD EPYC).", "r²SCAN single point, 5 runs (8 atoms): from 8 s (98 k-points, spin-polarised) to 17 s (900 k-points) on 4 vCPUs (Intel Xeon), summing to 57 s.", "r²SCAN relaxation (8 atoms, 432 k-points, 6 steps): 15 s on 4 vCPUs (Intel Xeon).", "r²SCAN single point with band energies (8 atoms, 576 k-points, bands at 184 k-points): 25 s on 4 vCPUs (Intel Xeon).", "Together these used 7.5 vCPU-minutes."]}}